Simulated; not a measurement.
{"formula": "Al2S3", "space_group": "I4_1/amd", "property": "point defect", "of": {"defect": "Be on Al's site", "site": ["Al", "8e", 0, 0.25, 0.2047]}, "method": {"name": "HSE06 supercell at one k-point, with the atoms held where r²SCAN left them after a search in PBEsol, and corrected for its size", "program": "VASP 6.6.1, with our DFT code for the band gap and the permittivities, and pydefect 0.10.1 for the correction", "known_error": "Only two deep acceptors' levels were checked, which were 0.06 and 0.13 eV deeper than measured; it binds localised holes less deeply than our study in r²SCAN, by up to 2 eV in the widest gaps."}, "notes": ["Only the nearest neighbours are listed, so longer bonds may be left out.", "The remaining notes are on the crystal's structure and ground state.", "The gap in r²SCAN is typically 20 to 30% too narrow, by our tests."], "caution": "Some of these results are doubtful; see the notes after them.", "structure": {"origin_choice": 2, "cell": {"a": 7.049, "c": 29.966}, "sites": [["Al", "8c", 0, 0, 0], ["Al", "8e", 0, 0.25, 0.2047], ["Al", "16h", 0, 0.0204, 0.6683], ["S", "16h", 0, 0.0072, 0.7496], ["S", "16h", 0, 0.013, 0.078], ["S", "16h", 0, 0.0192, 0.4131]], "relaxed_in": "r²SCAN", "starting_structure": "a calculated one from the Materials Project"}, "values": {"host_band_gap_eV": 2.59, "stable_charges": [0, -1], "further_charges_may_be_stable": true, "transition_levels": [{"charges": "0/-1", "above_valence_band_eV": null, "below_conduction_band_eV": null}]}, "ground_state": {"method": "r²SCAN", "program": "our DFT code", "energy_above_hull_meV_per_atom": 0, "magnetic_order": "none"}, "notes_on_the_results": {"notes": ["Charges from +1 to −1 were calculated, in a supercell of 80 atoms whose images lie 10.0 Å apart. There, at one mean-value k-point, away from Γ, VASP relaxed eleven defect structures with PBEsol, and then, with r²SCAN, the best at each charge that the defect held. A relaxation stops, often at its first step in the second functional, once it is predicted to gain under 4 meV more in the first or 8 meV in the second, and that gain is counted. One that runs out of steps may have up to 50 meV left. The size correction (after Kumagai and Oba) uses a static permittivity of 10.2 to 10.7 by axis. Of three sites it is on the one that is lowest at a charge of −1, by 0.92 and 1.00 eV in PBEsol. Its other charges were started only there, and on another site its levels may differ.", "VASP then ran HSE06 on two of the defect's structures and on the perfect cell, with the atoms held. Those are the states that were stable in r²SCAN or might become so, and the hybrid hasn't tested any other charge. The valence-band top is the perfect cell's highest level, moved by r²SCAN's step from its k-point to the true top, and the gap of 2.6 eV is HSE06's by our DFT code.", "As the Fermi level rises through the gap, the defect's charge goes from 0 to −1. (0/−1) isn't settled: at a charge of 0, the study in r²SCAN, with self-interaction taken out, traps its hole, and the hybrid binds it less than that study does, and by under 0.6 eV if at all, on a structure from that study. It isn't known whether the defect can turn positive.", "Counting from the valence-band top, the study from r²SCAN's energies, in the same gap, has (0/−1) at 0.55 eV. That study's energy at a charge of 0 isn't plain r²SCAN's, whose self-interaction tends to spread a carrier. The trapped hole's energy is taken from its orbital, as calculated in the same structure without that carrier.", "At a charge of −1, it has 4 S at 2.18 Å, where Al had 4 S at 2.27 Å.", "With self-interaction taken out, the study in r²SCAN traps a hole 0.55 eV from the valence-band top, at a charge of 0. Methods can differ by half an eV or more on such a carrier, even on one structure.", "These further numbers aren't settled. A state at a charge of 0 isn't counted, since a carrier is bound less than in r²SCAN with its self-interaction taken out. If it is counted, then by HSE06's own states, at 0 and −1, (0/−1) lies 0.21 eV above the valence-band top.", "No starting structure put a second hole into the first one's distortion, so a state with two may lie lower than any here, which would deepen its level or add one.", "HSE06 often makes so wide a gap too narrow, by a few tenths of an eV or, in the widest, by over 2 eV, so levels may lie further from one edge or both than is given, and one just inside the true gap may be missed."]}, "run_times": {"this_property": ["Our DFT code, r²SCAN single point (40 atoms, 25 k-points): 17 s on 4 vCPUs (AMD EPYC).", "Our DFT code, HSE06 single point with band energies (40 atoms, 25 k-points, bands at 1 k-point): 2.5 min on 32 vCPUs (AMD EPYC).", "Our DFT code, r²SCAN single point with band energies (40 atoms, 25 k-points, bands at 4 k-points): 9 s on 16 vCPUs (AMD EPYC).", "Our DFT code, r²SCAN DFPT Γ-point phonons, permittivity and Born charges with their ground state (40 atoms, 25 k-points, further k-points of its own for the field's response): 2.0 min on 16 vCPUs (AMD EPYC).", "pydefect, finite-size charge corrections, 15 runs: 2 to 3 s each on 4 vCPUs, summing to 35 s.", "Its runs, timed or not, include those on the perfect crystal, and the semilocal search for the defect's structures."]}}